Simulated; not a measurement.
{"formula": "Cd3TeS2", "space_group": "Fdd2", "property": "point defect", "of": {"defect": "Tb on Cd's site", "site": ["Cd", "16b", 0.0005, 0.2406, 0]}, "method": {"name": "r²SCAN+rVV10 supercell at one k-point, searched from several starting structures in PBEsol, corrected for its size, and set against HSE06's band edges, with the 4f electrons of Tb held in the core, as many as Tb³⁺ has", "program": "VASP 6.6.1, with our DFT code for the band edges and the permittivity, and pydefect 0.10.1 for the correction", "known_error": "This sort of defect wasn't checked systematically, but donors' levels deeper than 0.1 eV were 0.4 eV from measured ones on average, and anion vacancies' 0.6 eV; any level at which the 4f shell of Tb gains or loses an electron is missing, and so is any charge that needs one; formation energies were 0.5 eV off for Schottky and Frenkel pairs, nearly all in halides, and a like calculation of neutral oxygen vacancies was 0.8 eV off."}, "notes": ["Charges from +1 to −1 were calculated, in a supercell of 72 atoms whose images lie 12.1 Å apart. There, at one mean-value k-point, away from Γ, VASP relaxed 13 defect structures with PBEsol, and then, with r²SCAN+rVV10, the best at each charge that the defect held. A relaxation stops, often at its first step in the second functional, once it is predicted to gain under 4 meV more in the first or 8 meV in the second, and that gain is counted. One that runs out of steps may have up to 50 meV left. The size correction (after Kumagai and Oba) uses a static permittivity of 9.8 to 9.9 by axis. Of three sites it is on the one that is lowest at a charge of +1, by 0.01 and 0.36 eV in PBEsol. Its other charges were started only there, and on another site its levels may differ.", "Only the nearest neighbours are listed, so longer bonds may be left out.", "The remaining notes are on the crystal's structure and ground state.", "Without spin–orbit coupling, a narrow gap in r²SCAN+rVV10 of a compound of Sb, Te, Hg or Tl can be too wide as well as too narrow."], "caution": "Some of these results are doubtful; see the notes after them.", "structure": {"cell": {"a": 8.579, "b": 25.74, "c": 12.114}, "sites": [["Cd", "16b", 0.0005, 0.2406, 0], ["Cd", "16b", 0.0184, 0.4186, 0.5164], ["Cd", "16b", 0.0182, 0.0783, 0.511], ["Te", "16b", 0.0017, 0.3295, 0.1331], ["S", "8a", 0, 0, 0.1355], ["S", "8a", 0, 0, 0.6361], ["S", "16b", 0.0006, 0.164, 0.1334]], "relaxed_in": "r²SCAN+rVV10", "starting_structure": "a calculated one from the Alexandria database"}, "values": {"host_band_gap_eV": 1.67, "stable_charges": [1, 0], "transition_levels": [{"charges": "+1/0", "above_valence_band_eV": 1.65, "below_conduction_band_eV": 0.02, "kind": "shallow donor"}], "formation_energy_with_fermi_level_at_valence_band_top_eV": {"+1": -0.09, "0": 1.56}, "formation_energy_with_fermi_level_in_mid_gap_eV": 0.74, "growth_for_these_energies": {"favours_the_defect": "most", "chemical_potentials_from_elements_at_0_K_eV": {"Tb": -3.76, "Cd": 0.0}, "in_equilibrium_with": ["the phases into which the crystal would decompose, in its place", "elemental Cd", "solid CdS from the Materials Project", "solid Tb₂S₃ from the Materials Project"]}}, "ground_state": {"method": "r²SCAN+rVV10", "program": "our DFT code", "energy_above_hull_meV_per_atom": 23, "magnetic_order": "none"}, "notes_on_the_results": {"notes": ["Aligned by the mean electrostatic potential, HSE06's valence-band top lies 0.28 eV below r²SCAN+rVV10's, and its conduction-band bottom 0.23 eV above r²SCAN+rVV10's, whose gap is 1.17 eV with the supercell's settings. These values leave out spin–orbit coupling, which narrows the ground state's gap by 0.10 eV. Unless it is said below, a deep level stays put while those edges move, so its depth changes by that edge's shift.", "The level (+1/0) is shallow: no deeper state of its electron was found by a search that began in PBEsol, and a hydrogen-like model with a calculated band mass of 0.14 free-electron masses binds it by roughly 0.019 eV.", "At a charge of +1, it has 3 S at 2.62 Å and 1 Te at 2.95 Å, where Cd had 3 S at 2.56 Å and 1 Te at 2.80 Å.", "These energies put the crystal 23 meV per atom above its competing phases of other formulas, which is within the functional's error, so it is taken as level with them, which narrows the chemical potentials' range or fixes them.", "The 4f electrons of Tb are held in the core, so any band edge, level or trapping that they would bring is left out. At a charge of −1 the extra electrons spread widely from each of the search's usual starting structures that settled in PBEsol, whose conduction band lies too low. So four distorted starting structures were relaxed again at a k-point where that band lies 0.57 eV higher. The lowest structure that kept those electrons localised was relaxed in r²SCAN+rVV10 at the usual k-point, and kept them there too.", "With the Fermi level at the valence-band top, the formation energy is 4.29 eV at a charge of −1. By these runs that charge is never stable, and in a larger cell the defect may not keep it.", "With the Fermi level less than 0.09 eV above the valence-band top its energy is below zero, so it would form until it had pushed the Fermi level back."]}, "run_times": {"this_property": ["Our DFT code, r²SCAN single point (24 atoms, 15 k-points): 34 s on 4 vCPUs (AMD EPYC).", "Our DFT code, r²SCAN single point (24 atoms, 75 k-points): 25 s on 16 vCPUs (AMD EPYC).", "Our DFT code, r²SCAN single point with band energies (24 atoms, 15 k-points, bands at 33 k-points): 31 s on 16 vCPUs (AMD EPYC).", "Our DFT code, r²SCAN single point with band energies (24 atoms, 15 k-points, bands at 4 k-points): 37 s on 4 vCPUs (AMD EPYC).", "Our DFT code, HSE06 single point (24 atoms, 32 k-points): 5.4 min on 32 vCPUs (AMD EPYC).", "Our DFT code, r²SCAN single point with band energies (24 atoms, 32 k-points, bands at 4 k-points): 42 s on 4 vCPUs (AMD EPYC).", "Our DFT code, r²SCAN DFPT Γ-point phonons, permittivity and Born charges with their ground state (24 atoms, 48 k-points, further k-points of its own for the field's response): 7.0 min on 16 vCPUs (AMD EPYC).", "pydefect, finite-size charge corrections, 13 runs: 2 s each on 4 vCPUs (Intel Xeon), summing to 26 s.", "Its runs, timed or not, include those on the perfect crystal, and any on an element, but not those behind its hull of competing phases."]}}